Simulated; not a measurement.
{"formula": "Cs2CaHgCl6", "space_group": "Fm-3m", "property": "effective masses", "method": {"name": "r²SCAN+rVV10 without spin–orbit coupling or phonons, as the bare bands' conductivity masses, averaged over each edge's carriers at 300 K", "program": "The DFT code and BoltzTraP2 26.3.1", "known_error": "In our tests against HSE06 with spin–orbit coupling, r²SCAN's mean masses were 8% off for the electrons of 12 semiconductors and 13% off for the holes of nine, which were mostly too light."}, "notes": ["The distance to the next band is the least at one k-point, among the states within 0.1 eV of the edge.", "Spin–orbit coupling on its heavy atoms can change the masses markedly.", "Spin–orbit coupling splits a degenerate valence top, and in our tests on nine cubic crystals made the holes' density-of-states mass 1.8 times lighter.", "The remaining notes are on the crystal's structure and ground state.", "The gap of a halide in r²SCAN+rVV10 is typically 25 to 35% too narrow, by our tests."], "structure": {"cell": {"a": 10.654}, "sites": [["Cs", "8c", 0.25, 0.25, 0.25], ["Ca", "4a", 0, 0, 0], ["Hg", "4b", 0.5, 0.5, 0.5], ["Cl", "24e", 0.2516, 0, 0]], "relaxed_in": "r²SCAN+rVV10", "starting_structure": "a calculated one from the Alexandria database"}, "values": {"electron_mass_mₑ": 0.49, "electron_density_of_states_mass_mₑ": 0.47, "effective_density_of_conduction_states_at_300_K_per_cm3": 8.1e+18, "conduction_bottom_at": "Γ", "distance_to_the_next_conduction_band_eV": 3.12, "hole_mass_mₑ": 1.4, "hole_density_of_states_mass_mₑ": 9.6, "effective_density_of_valence_states_at_300_K_per_cm3": 7.4e+20, "valence_top_at": "L", "distance_to_the_next_valence_band_eV": 0.0}, "ground_state": {"method": "r²SCAN+rVV10", "program": "dft", "energy_above_hull_meV_per_atom": 15, "magnetic_order": "none"}, "notes_on_the_results": {"notes": ["Two bands meet at the valence top, to within 5 meV."]}, "run_times": {"this_property": ["r²SCAN+rVV10 single point with band energies, 2 runs (10 atoms, 3×3×3 k-mesh): 7 s (bands at 1 k-point) and 11 s (bands at 16 k-points) on 4 vCPUs (Intel Xeon).", "r²SCAN+rVV10 single point with band energies, 5 runs (10 atoms, 3×3×3 k-mesh): from 7 s (bands at 111 k-points) to 35 s (bands at 320 k-points) on 16 vCPUs (Intel Xeon), summing to 86 s.", "BoltzTraP2, band interpolation and Boltzmann transport (10 atoms, 6 bands, 429 irreducible k-points): 13 s on 4 vCPUs (AMD EPYC).", "Together these used 25 vCPU-minutes."]}}